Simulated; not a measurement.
{"material": "amorphous Si₀.₉Ba₀.₁O₁.₃₈N₀.₃₅ on GaN", "family": "amorphous insulators on GaN and silicon carbide", "design": {"channel": "GaN", "host": "Si", "guest": "Ba", "share": 0.1, "nitrogen": 0.2}, "what": "one cell of amorphous Si₀.₉Ba₀.₁O₁.₃₈N₀.₃₅", "formula": "Ba4N14O57Si37", "method": "Quenched from the melt with the learned potential PET-MAD, which also gave the vibrations, and relaxed with its cell in r²SCAN (our DFT code). The gap with vibrations is from one snapshot, so its difference from the gap at rest is noisy. A gap is at Γ. It passes over one filled level for every 20 anions, and up to as many empty ones that are spread over fewer than ten atoms. The optical permittivity is from r²SCAN in VASP.", "check_against_measurements": {"summary": "Barriers for holes were compared with 18 photoemission values from three groups, mostly of simple oxides on GaN. A change of insulator within one group's values was 0.63 eV off, against 1.03 eV for predicting no change, but among the metal oxides alone it was hardly better than predicting no change. Barriers for electrons failed the same check (1.6 eV off, no better than no change), and oxynitrides, the interface's own dipole and the other properties are unchecked.", "properties": {"barrier for holes": {"bar": "missed, with an error in a change of 0.63 eV, where 0.5 was allowed and predicting no change gives 1.03", "least_change_taken_as_resolved": "0.65 eV"}}, "failed": {"barrier for electrons": "an error in a change of 1.63 eV, against a bar of 0.50 and 1.60 for predicting no change"}}, "known_limit": "Against 12 measured cases on GaN and SiC, ten of this method's conduction edges were within about 0.8 eV, as often high as low. MgO's was about 3 eV too low, and that of an oxide of Al and Ti 1.5 eV too high. So a change in the barrier for electrons between insulators was no better than predicting none.", "caveats": ["By our own rule, a cell is partly crystallised if its cations' strongest Bragg peak is over half a perfect crystal's. Glassy ones have 0.15 to 0.4 of it, and some lie between.", "The hybrid's gaps of these glasses can miss those of real films by about 2 eV either way. Silica's is 9.9 eV against a measured 8.9 (Afanas'ev and Stesmans, 2000), and MgO's barriers on GaN are 2.3 eV for holes and 0.1 for electrons, against a measured 1.2 and 2.8 (Supardan and colleagues, 2019)."], "quench_ps": 13.8, "partly_crystallised": false, "density_g_cm3": 2.837, "optical_permittivity_zz": 2.558, "gap_ev": {"r2scan": 3.651, "hse06": 5.441, "dielectric_dependent_pbe0": 7.448, "dielectric_dependent_pbe0_with_vibrations": 7.19}, "cations": {"Ba": {"anions_around": 6.0, "median_bond_angstrom": 2.852}, "Si": {"anions_around": 4.0, "median_bond_angstrom": 1.642}}, "largest_force_left_ev_angstrom": 0.05, "structure_from_learned_potential": {"lattice_angstrom": [[11.624, 0.0, 0.0], [0.0, 11.624, 0.0], [0.0, 0.0, 11.624]], "sites_fractional": [["O", 0.9062, 0.91, 0.3702], ["Si", 0.843, 0.7887, 0.4081], ["Si", 0.0466, 0.2761, 0.7872], ["Ba", 0.2859, 0.0856, 0.7748], ["Si", 0.7523, 0.8914, 0.8376], ["O", 0.4151, 0.2343, 0.405], ["O", 0.9466, 0.7092, 0.4474], ["O", 0.7429, 0.8234, 0.4929], ["Si", 0.8099, 0.5736, 0.304], ["N", 0.3981, 0.9518, 0.9602], ["O", 0.1704, 0.9061, 0.6593], ["Si", 0.6039, 0.2533, 0.8292], ["Si", 0.5433, 0.3632, 0.2091], ["O", 0.1273, 0.8384, 0.4434], ["O", 0.4029, 0.497, 0.9688], ["O", 0.4098, 0.3623, 0.1776], ["O", 0.3444, 0.9226, 0.1941], ["O", 0.0929, 0.6989, 0.2538], ["O", 0.3238, 0.3751, 0.5643], ["Ba", 0.7563, 0.855, 0.1212], ["Si", 0.0876, 0.8, 0.1486], ["Si", 0.958, 0.7707, 0.9302], ["Ba", 0.9245, 0.3014, 0.0551], ["Si", 0.447, 0.9059, 0.2849], ["O", 0.5929, 0.0415, 0.0753], ["O", 0.6685, 0.0047, 0.6029], ["Si", 0.8738, 0.4089, 0.65], ["N", 0.9697, 0.7886, 0.0714], ["O", 0.0411, 0.3973, 0.8682], ["Si", 0.4385, 0.4804, 0.8304], ["O", 0.1186, 0.5834, 0.4632], ["Si", 0.2564, 0.4027, 0.6846], ["O", 0.2281, 0.7403, 0.79], ["O", 0.9924, 0.6389, 0.8851], ["N", 0.6162, 0.6502, 0.0837], ["O", 0.0539, 0.7117, 0.6522], ["Si", 0.0482, 0.921, 0.3635], ["N", 0.0345, 0.146, 0.8496], ["Si", 0.9702, 0.0193, 0.8004], ["O", 0.3474, 0.3781, 0.7876], ["Si", 0.265, 0.1416, 0.1552], ["O", 0.6113, 0.4065, 0.0963], ["Si", 0.2058, 0.0878, 0.418], ["Si", 0.3005, 0.5603, 0.0362], ["O", 0.5356, 0.1414, 0.8833], ["O", 0.7328, 0.2865, 0.8888], ["O", 0.7305, 0.8297, 0.7161], ["N", 0.6232, 0.1879, 0.4833], ["Si", 0.7107, 0.4262, 0.8559], ["Si", 0.0555, 0.5253, 0.9447], ["N", 0.6304, 0.2278, 0.6878], ["O", 0.5376, 0.8168, 0.5877], ["N", 0.5161, 0.0357, 0.3031], ["O", 0.7862, 0.4625, 0.7444], ["O", 0.3704, 0.6722, 0.0987], ["Si", 0.5349, 0.1708, 0.3708], ["O", 0.4501, 0.0788, 0.6364], ["O", 0.2545, 0.3799, 0.3432], ["O", 0.7947, 0.7182, 0.2951], ["O", 0.96, 0.0179, 0.6637], ["O", 0.7917, 0.3467, 0.5515], ["O", 0.5605, 0.4451, 0.3167], ["N", 0.5869, 0.2268, 0.2412], ["O", 0.9437, 0.5375, 0.3193], ["Si", 0.5883, 0.5212, 0.4328], ["O", 0.2445, 0.4996, 0.1494], ["O", 0.7541, 0.5058, 0.9606], ["Si", 0.304, 0.655, 0.703], ["Si", 0.6638, 0.8646, 0.6003], ["Si", 0.2769, 0.3796, 0.2062], ["N", 0.5055, 0.6308, 0.4446], ["O", 0.2746, 0.9901, 0.4881], ["O", 0.2495, 0.1063, 0.2887], ["O", 0.1642, 0.2967, 0.7096], ["O", 0.2136, 0.0496, 0.0653], ["O", 0.7296, 0.542, 0.4117], ["Si", 0.449, 0.7445, 0.5021], ["Si", 0.3035, 0.3045, 0.4496], ["Si", 0.5281, 0.0106, 0.9491], ["Si", 0.0829, 0.5838, 0.6012], ["O", 0.967, 0.5024, 0.6094], ["N", 0.0246, 0.8723, 0.8375], ["O", 0.5828, 0.4244, 0.538], ["O", 0.9404, 0.2946, 0.6943], ["N", 0.4239, 0.5982, 0.7528], ["N", 0.3171, 0.7473, 0.5752], ["O", 0.4159, 0.8403, 0.3996], ["O", 0.8149, 0.7902, 0.9125], ["O", 0.6288, 0.9263, 0.8953], ["O", 0.7771, 0.5164, 0.1832], ["Si", 0.5251, 0.1116, 0.1741], ["Si", 0.036, 0.6336, 0.364], ["Ba", 0.875, 0.1224, 0.5208], ["Si", 0.1133, 0.8042, 0.7416], ["N", 0.2017, 0.5386, 0.6745], ["O", 0.2015, 0.8229, 0.0654], ["O", 0.4009, 0.1473, 0.1233], ["O", 0.5279, 0.815, 0.2069], ["N", 0.5669, 0.401, 0.8368], ["O", 0.8344, 0.0044, 0.8512], ["Si", 0.2951, 0.9295, 0.0608], ["Si", 0.2308, 0.8632, 0.5386], ["O", 0.0693, 0.0525, 0.4086], ["O", 0.2082, 0.2704, 0.1452], ["Si", 0.6541, 0.3105, 0.5658], ["Si", 0.6832, 0.5258, 0.08], ["Si", 0.5771, 0.1124, 0.6096], ["Si", 0.4992, 0.7034, 0.1303], ["O", 0.0831, 0.916, 0.2313], ["O", 0.19, 0.5697, 0.9528], ["O", 0.2063, 0.2088, 0.4837], ["O", 0.0022, 0.4851, 0.0628]]}, "structure_after_r2scan": {"lattice_angstrom": [[11.76, -0.152, 0.239], [-0.152, 11.254, 0.19], [0.239, 0.19, 11.938]], "sites_fractional": [["O", 0.9098, 0.9126, 0.4001], ["Si", 0.8419, 0.7855, 0.4297], ["Si", 0.0467, 0.2768, 0.7813], ["Ba", 0.2805, 0.0912, 0.7519], ["Si", 0.7587, 0.8848, 0.8489], ["O", 0.4205, 0.2292, 0.4084], ["O", 0.9409, 0.6962, 0.454], ["O", 0.7473, 0.8054, 0.5232], ["Si", 0.798, 0.5882, 0.2862], ["N", 0.4368, 0.9046, 0.0152], ["O", 0.1726, 0.9084, 0.6482], ["Si", 0.5915, 0.2455, 0.8259], ["Si", 0.5349, 0.3851, 0.2207], ["O", 0.1301, 0.8335, 0.4428], ["O", 0.3845, 0.4816, 0.9568], ["O", 0.4129, 0.3647, 0.1696], ["O", 0.3402, 0.9118, 0.2268], ["O", 0.0847, 0.6917, 0.2602], ["O", 0.3264, 0.3817, 0.5518], ["Ba", 0.7617, 0.8506, 0.1277], ["Si", 0.081, 0.7954, 0.1574], ["Si", 0.9646, 0.7671, 0.9349], ["Ba", 0.9115, 0.2673, 0.0217], ["Si", 0.4614, 0.9014, 0.289], ["O", 0.6145, 0.0648, 0.0754], ["O", 0.676, 0.9991, 0.6134], ["Si", 0.865, 0.4052, 0.6613], ["N", 0.9764, 0.7881, 0.0709], ["O", 0.0484, 0.397, 0.8583], ["Si", 0.4241, 0.4707, 0.823], ["O", 0.103, 0.5661, 0.4595], ["Si", 0.2554, 0.4014, 0.6701], ["O", 0.2227, 0.7383, 0.7809], ["O", 0.9915, 0.6325, 0.8911], ["N", 0.6087, 0.6974, 0.0336], ["O", 0.0542, 0.7114, 0.6463], ["Si", 0.0489, 0.9187, 0.3709], ["N", 0.0392, 0.1441, 0.8509], ["Si", 0.9769, 0.0175, 0.7981], ["O", 0.338, 0.3642, 0.7722], ["Si", 0.2839, 0.146, 0.1515], ["O", 0.6074, 0.4586, 0.1256], ["Si", 0.2137, 0.0895, 0.4094], ["Si", 0.2992, 0.5649, 0.0261], ["O", 0.5218, 0.1263, 0.8855], ["O", 0.7128, 0.2812, 0.8905], ["O", 0.725, 0.8197, 0.7372], ["N", 0.6257, 0.1825, 0.4843], ["Si", 0.6922, 0.4277, 0.8593], ["Si", 0.0543, 0.5155, 0.9453], ["N", 0.6208, 0.2197, 0.6882], ["O", 0.5366, 0.8136, 0.6127], ["N", 0.5288, 0.0403, 0.2967], ["O", 0.7751, 0.4599, 0.7495], ["O", 0.3754, 0.6798, 0.0641], ["Si", 0.542, 0.1734, 0.3715], ["O", 0.4511, 0.0604, 0.6326], ["O", 0.2606, 0.3776, 0.3345], ["O", 0.79, 0.7328, 0.3164], ["O", 0.9757, 0.025, 0.6648], ["O", 0.7913, 0.3454, 0.5613], ["O", 0.5093, 0.4471, 0.337], ["N", 0.5915, 0.2473, 0.2451], ["O", 0.9235, 0.5375, 0.3101], ["Si", 0.579, 0.5176, 0.4319], ["O", 0.2482, 0.5087, 0.1468], ["O", 0.7334, 0.5124, 0.955], ["Si", 0.2981, 0.6534, 0.6955], ["Si", 0.6651, 0.854, 0.6224], ["Si", 0.2818, 0.3843, 0.1996], ["N", 0.5256, 0.6392, 0.4652], ["O", 0.2826, 0.9875, 0.4725], ["O", 0.2601, 0.1152, 0.283], ["O", 0.1557, 0.2944, 0.6902], ["O", 0.243, 0.0421, 0.0697], ["O", 0.7092, 0.517, 0.3693], ["Si", 0.4607, 0.7501, 0.515], ["Si", 0.3116, 0.3079, 0.4416], ["Si", 0.5444, 0.0073, 0.9689], ["Si", 0.0783, 0.5797, 0.5972], ["O", 0.9604, 0.5009, 0.6189], ["N", 0.0293, 0.87, 0.8333], ["O", 0.5853, 0.42, 0.5379], ["O", 0.9298, 0.2895, 0.7087], ["N", 0.4111, 0.5926, 0.7458], ["N", 0.3201, 0.7485, 0.5708], ["O", 0.4511, 0.8519, 0.4137], ["O", 0.8243, 0.7867, 0.9223], ["O", 0.6425, 0.9282, 0.9125], ["O", 0.7741, 0.5978, 0.1542], ["Si", 0.5411, 0.1272, 0.1758], ["Si", 0.0214, 0.6206, 0.3658], ["Ba", 0.8826, 0.1238, 0.5263], ["Si", 0.112, 0.8035, 0.7337], ["N", 0.1968, 0.5371, 0.6642], ["O", 0.2044, 0.8159, 0.0889], ["O", 0.42, 0.1475, 0.119], ["O", 0.527, 0.8145, 0.1999], ["N", 0.5523, 0.3942, 0.8341], ["O", 0.8408, 0.0037, 0.8463], ["Si", 0.306, 0.9144, 0.095], ["Si", 0.2332, 0.8613, 0.5314], ["O", 0.0779, 0.0548, 0.4045], ["O", 0.2217, 0.2721, 0.1345], ["Si", 0.6541, 0.3055, 0.5674], ["Si", 0.6723, 0.5734, 0.0645], ["Si", 0.5779, 0.1005, 0.6094], ["Si", 0.4909, 0.7618, 0.0726], ["O", 0.0655, 0.9129, 0.2376], ["O", 0.184, 0.5695, 0.9561], ["O", 0.2136, 0.2076, 0.4804], ["O", 0.9929, 0.4558, 0.0541]]}, "run_times": ["r²SCAN and HSE06 on the channel's crystal in our DFT code (4 atoms): 11 s on 16 vCPUs (Intel Xeon).", "melt, quench and vibrations of the glass with PET-MAD, 6 runs (112 atoms): 2,120 to 2,787 s each on 4 vCPUs (AMD EPYC).", "r²SCAN relaxation of the glass in our DFT code, 6 runs (112 atoms): 194 to 450 s each on 16 vCPUs (Intel Xeon).", "levels of the glass in our DFT code, once with HSE06 and twice with dielectric-dependent PBE0, 6 runs (112 atoms): 291 to 710 s each on 16 vCPUs (Intel Xeon).", "melt and quench of the insulator on the channel with PET-MAD, 10 runs (304 atoms): 687 to 2,940 s each on 16 vCPUs (AMD EPYC, Intel Xeon).", "r²SCAN relaxation of the stack in our DFT code, 10 runs (394 atoms): 501 to 1,030 s each on 16 vCPUs (Intel Xeon)."]}